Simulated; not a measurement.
{"formula": "Rb2CeAg2Se4", "space_group": "C2/m", "property": "band gap", "method": {"name": "HSE06, without phonons or spin–orbit coupling, but for the values that name the coupling", "program": "dft", "known_error": "In our three tests on gaps that end in an empty f level, HSE06 without spin–orbit coupling lay 0 to 1.1 eV above the measured optical gap."}, "notes": ["The change that spin–orbit coupling makes to the gap is from HSE06 made self-consistent with it.", "Coordinates of k are in the reciprocal axes of the conventional cell.", "The remaining notes are on the crystal's structure and ground state.", "r²SCAN leaves the 4f electron of trivalent Ce at the Fermi level, which can make an insulator a metal. A partly filled 4f shell has several states in r²SCAN, and a calculation can end in one that is up to 0.1 eV per atom above the lowest."], "caution": "The crystal's structure or ground state is in some doubt; see the notes after the results.", "structure": {"cell": {"a": 15.452, "b": 4.273, "c": 8.092, "beta": 109.59}, "sites": [["Rb", "4i", 0.1346, 0, 0.57], ["Ag", "4i", 0.3183, 0, 0.0155], ["Ce", "2a", 0, 0, 0], ["Se", "4i", 0.1936, 0, 0.1926], ["Se", "4i", 0.4885, 0, 0.2352]], "relaxed_in": "r²SCAN+rVV10", "starting_structure": "a calculated one from the Alexandria database"}, "values": {"band_gap_eV": 1.13, "gap_type": "indirect", "valence_top_at": "Γ", "conduction_bottom_at": "zone-boundary point k = (0.5, 0.5, −0.5)", "least_direct_gap_eV": 1.42, "least_direct_gap_at": "Γ", "band_gap_with_spin_orbit_eV": 1.03, "conduction_bottom_with_spin_orbit_at": "zone-boundary point k = (0.5, 0.5, 0)", "least_direct_gap_with_spin_orbit_eV": 1.3}, "ground_state": {"method": "r²SCAN+rVV10", "program": "dft", "energy_above_hull_meV_per_atom": 0, "band_gap_eV": 0.4, "magnetic_order": "none"}, "notes_on_the_results": {"notes": ["The remaining notes are on the crystal's structure and ground state.", "Its Ce comes out tetravalent, with no moment, which is doubtful in a compound without N, O, F or Cl: in our tests Ce was trivalent in all 30 such compounds that had a gap and a measured structure, though most of their formulas ask for that. So the real crystal, if it exists, may have moments on Ce, and then a narrower gap or none, whatever the method's usual error."]}, "run_times": {"this_property": ["HSE06 single point with band energies, 2 runs (9 atoms, bands at 5 k-points): 38 s (16 k-points) and 3.3 min (80 k-points) on 16 vCPUs (AMD EPYC).", "r²SCAN+SOC single point with band energies (9 atoms, 60 k-points, with a search for the band edges over many further k-points): 17 s on 16 vCPUs (Intel Xeon).", "HSE06+SOC single point with band energies (9 atoms, 16 k-points, bands at 1 k-point): 5.8 min on 16 vCPUs (Intel Xeon).", "r²SCAN single point, 2 runs (9 atoms): 18 s (36 k-points) and 33 s (160 k-points) on 4 vCPUs (Intel Xeon).", "r²SCAN single point with band energies (9 atoms, 96 k-points, bands at 179 k-points): 10 s on 16 vCPUs (AMD EPYC).", "r²SCAN single point with band energies (9 atoms, 96 k-points, bands at 27 k-points): 28 s on 4 vCPUs (Intel Xeon).", "Together these used 2.8 vCPU-hours."]}}